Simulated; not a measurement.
{"formula": "AlO(OH)", "space_group": "Pmn2_1", "property": "the elastic constants, and the bulk, shear and Young's moduli", "method": {"name": "small strains, starting from the crystal as relaxed in vdW-DF2", "program": "VASP 6.6.1", "run_in": "vdW-DF2", "as_run": ["VASP strained the relaxed crystal, in vdW-DF2."], "by_quantity": ["bulk modulus: vdW-DF2, Hill's mean"], "in_general": "The cell is strained slightly along each independent direction, its atoms are relaxed, and the elastic constants are read from the stresses, in the ground state's own method and magnetic order. The moduli are Hill's means for a dense polycrystal at 0 K. They say how a perfect crystal gives at first, and nothing of when it yields or breaks. Our DFT code, VASP or ABINIT gives the forces and stresses, and our own scripts fit the constants to them. Outside our DFT code they also relax the atoms, and they correct VASP's stress for its cutoff."}, "notes": ["VASP strained the relaxed crystal, in vdW-DF2."], "values": {"bulk_modulus_in_GPa": 112, "shear_modulus_in_GPa": 100, "Young's_modulus_in_GPa": 232}, "structure": {"cell": {"a": 2.883, "b": 4.379, "c": 4.874}, "sites": [["Al", "2a", 0, 0.2119, 0], ["O", "2a", 0, -0.0057, 0.3337], ["O", "2a", 0, 0.513, 0.6373], ["H", "2a", 0, 0.3295, 0.516]], "relaxed_in": "vdW-DF2", "starting_structure": "a measured one from the Crystallography Open Database"}, "notes_on_the_results": {"notes": ["Elastic constants in GPa (atoms relaxed under strains of about 1%, x along a and y in the plane of a and b): C₁₁ = 384, C₁₂ = 68.7, C₁₃ = 105, C₂₂ = 222, C₂₃ = −20.5, C₃₃ = 213, C₄₄ = 87.5, C₅₅ = 111, C₆₆ = 99.3.", "A polycrystal, by Hill's mean: bulk modulus 112 GPa, shear modulus 100 GPa, Young's modulus 232 GPa, Poisson's ratio 0.15."]}, "run_times": {"this_calculation": ["The learned potential PET-OMat, finite-difference Hessian to precondition DFT's relaxation, 7 runs (8 atoms): 10 to 11 s each on 4 vCPUs (AMD EPYC), summing to 76 s.", "VASP, vdW-DF2 relaxation in a fixed cell for the elastic constants, 7 runs (8 atoms, 280 k-points): from 35 s (2 steps) to 2.9 min (3 steps) on 16 vCPUs, summing to 11 min.", "Together these used 3.1 vCPU-hours."]}}